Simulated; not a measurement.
{"formula": "Ca5GeSe6", "space_group": "C2/m", "property": "Seebeck coefficient against doping and temperature", "of": {"carriers": "holes"}, "method": {"name": "Boltzmann equation at a constant relaxation time, on HSE06's bands with spin–orbit coupling, as our own script fitted them to its levels and r²SCAN's", "program": "The DFT code and BoltzTraP2 26.3.1", "known_error": "In our only tests with gaps over 1 eV in r²SCAN, on three oxides and TiCoSb, whose gaps reach 2.2 eV, it fell short of all 14 measured coefficients, typically by a third."}, "notes": ["BoltzTraP2 interpolated the bands from 462 k-points that symmetry leaves distinct, and misses further points near the edges by about 1 meV.", "Each mass is that of one parabolic band with as many holes and the same conductivity or Seebeck coefficient.", "The values without an axis are for grains of all orientations side by side. In so low a symmetry the axes are the conductivity's principal ones, which are found anew at each doping and temperature.", "While one sign of carrier conducts, the coefficient depends on how the relaxation time changes with energy, and not on its length. The second set of values has scattering in proportion to the density of states, which in doped crystals missed measurements by more, nearly always falling short, and sometimes had the wrong sign.", "The highest power factor is sought among the dopings of 10¹⁷ to 10²¹ per cm³ that give the coefficient the carriers' own sign, and leave the Fermi level within 0.5 eV of the gap.", "Doping only moves the Fermi level in the static crystal's bands, which is crude at 10²¹ per cm³. Phonon drag and polarons are left out, and whether the crystal can be so doped or so heated isn't calculated.", "The remaining notes are on the crystal's structure and ground state.", "The gap in r²SCAN+rVV10 is typically 20 to 30% too narrow, by our tests."], "structure": {"cell": {"a": 7.191, "b": 12.453, "c": 7.19, "beta": 109.47}, "sites": [["Ca", "2a", 0, 0, 0], ["Ca", "4g", 0, 0.3338, 0], ["Ca", "4h", 0, 0.1667, 0.5], ["Ge", "2d", 0, 0.5, 0.5], ["Se", "4i", 0.2543, 0, 0.7459], ["Se", "8j", 0.2461, 0.3361, 0.7469]], "relaxed_in": "r²SCAN+rVV10", "starting_structure": "a calculated one from the Alexandria database"}, "values": {"net_doping_per_cm3": [1e+18, 1e+19, 1e+20, 1e+21], "seebeck_coefficient_microvolt_per_K": {"300 K": [634, 437, 246, 94], "600 K": [723, 525, 328, 141], "900 K": [758, 560, 362, 165]}, "seebeck_coefficient_with_scattering_by_density_of_states_microvolt_per_K": {"300 K": [560, 363, 177, 57], "600 K": [675, 477, 283, 123], "900 K": [738, 539, 343, 164]}, "seebeck_coefficient_by_axis_microvolt_per_K": {"best conducting": {"300 K": [623, 426, 233, 70], "600 K": [704, 506, 309, 124], "900 K": [743, 545, 347, 154]}, "second": {"300 K": [638, 441, 250, 99], "600 K": [725, 527, 330, 139], "900 K": [756, 558, 360, 161]}, "third": {"300 K": [661, 464, 279, 131], "600 K": [760, 562, 365, 168], "900 K": [785, 586, 388, 185]}}, "conductivity_over_relaxation_time_1e18_per_ohm_m_s": {"300 K": [0.014, 0.14, 1.4, 11], "600 K": [0.011, 0.11, 1.1, 9.4], "900 K": [0.0093, 0.092, 0.91, 8.3]}, "conductivity_over_relaxation_time_by_axis_1e18_per_ohm_m_s": {"best conducting": {"300 K": [0.023, 0.23, 2.1, 14], "600 K": [0.015, 0.15, 1.5, 12], "900 K": [0.012, 0.12, 1.2, 9.8]}, "second": {"300 K": [0.013, 0.13, 1.3, 11], "600 K": [0.011, 0.11, 1.0, 9.1], "900 K": [0.0088, 0.088, 0.87, 7.9]}, "third": {"300 K": [0.0072, 0.071, 0.7, 7.6], "600 K": [0.0074, 0.074, 0.74, 7.5], "900 K": [0.0072, 0.072, 0.72, 7.1]}}, "fermi_level_below_the_valence_band_top_eV": {"300 K": [-0.13, -0.07, 0.0, 0.1], "600 K": [-0.32, -0.2, -0.07, 0.07], "900 K": [-0.52, -0.35, -0.16, 0.04]}, "conductivity_mass_in_electron_masses": {"300 K": [2.0, 2.0, 2.0, 2.6], "600 K": [2.6, 2.6, 2.6, 3.0], "900 K": [3.0, 3.0, 3.1, 3.4]}, "seebeck_mass_in_electron_masses": {"300 K": [3.0, 3.0, 3.0, 3.3], "600 K": [3.0, 3.0, 3.0, 2.8], "900 K": [2.6, 2.6, 2.6, 2.3]}, "highest_power_factor_over_relaxation_time_1e10_W_per_m_K2_s": {"300 K": 11, "600 K": 20, "900 K": 23}, "doping_at_that_power_factor_per_cm3": {"300 K": 4e+20, "600 K": 7e+20, "900 K": 8e+20}, "seebeck_coefficient_at_that_power_factor_microvolt_per_K": {"300 K": 142, "600 K": 174, "900 K": 188}, "gap_of_these_bands_eV": 2.91}, "ground_state": {"method": "r²SCAN+rVV10", "program": "dft", "energy_above_hull_meV_per_atom": 40, "magnetic_order": "none"}, "notes_on_the_results": {"notes": ["The bands are r²SCAN's, corrected by a fit to HSE06's own levels at 38 k-points. Near the edges the fit misses a point that is left out of it by about 2 meV, on average.", "The bands have a gap of 2.91 eV, against a gap of 2.50 eV in r²SCAN with spin–orbit coupling.", "Within 0.3 eV of their top, the valence bands have maxima at a point near k = (0.23, 0, 0.25) (2 valleys). Here k is in the reciprocal axes of the conventional cell. Valleys with a barrier of under 15 meV between them count as one."]}, "run_times": {"this_property": ["r²SCAN single point, 2 runs (12 atoms): 12 s (32 k-points) and 27 s (135 k-points) on 4 vCPUs (AMD EPYC).", "r²SCAN single point with band energies, 2 runs (12 atoms, 32 k-points): 9 s (bands at 56 k-points) and 16 s (bands at 80 k-points) on 16 vCPUs (AMD EPYC).", "r²SCAN+SOC single point with band energies, 9 runs (12 atoms, 32 k-points): from 12 s (bands at 8 k-points) to 95 s (bands at 70 k-points) on 16 vCPUs, summing to 6.1 min.", "Gaussian-process model of a hybrid's correction to the bands, 3 runs: 1 to 2 s each on 4 vCPUs (Intel Xeon), summing to 5 s.", "HSE06+SOC single point with band energies, 3 runs (12 atoms, 18 k-points, light settings): from 56 s to 3.1 min (both of those: bands at 9 k-points) on 32 vCPUs, summing to 5.1 min.", "BoltzTraP2, band interpolation and Boltzmann transport (12 atoms, 11 bands, 462 irreducible k-points): 5 s on 4 vCPUs (Intel Xeon).", "BoltzTraP2, band interpolation and search for valleys (12 atoms, 11 bands, 462 irreducible k-points): 3 s on 4 vCPUs (Intel Xeon).", "Together these used 4.5 vCPU-hours."]}}